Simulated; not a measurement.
{"formula": "NiMn2Ti3(PO4)6", "space_group": "R3", "property": "magnetic ground state among collinear orders", "method": {"name": "r²SCAN+U (U = 2.4 eV on Ni, 1.7 eV on Mn and 1.4 eV on Ti)", "program": "dft", "known_error": "On oxides and halides with a U in our tests, it told rightly whether a magnet has a net moment or is an antiferromagnet in 158 of 184, missed measured ordered moments by 0.3 μB on average, and gave an order to 10 of 11 that really have none. Its competing phases and elements may have used one too. Put on one zero, their energies agreed within 0.13 meV per atom in nine of ten, but about one magnetic run in fifty ended in another state."}, "notes": ["The moments are spins alone, and a site's is that within a sphere whose radius is about 0.4 of its atom's shortest bond.", "A label such as Mn1 counts that element's sites, in the structure's order.", "In our tests on oxides, the gap in r²SCAN with a U missed measured ones by 0.5 eV on average, and was about as often too wide as too narrow."], "caution": "Some of these results are doubtful; see the notes after them.", "structure": {"cell": {"a": 8.566, "c": 20.934}, "sites": [["Ni", "3a", 0, 0, 0.0019], ["Mn", "3a", 0, 0, 0.1403], ["Mn", "3a", 0, 0, 0.6426], ["Ti", "3a", 0, 0, 0.2872], ["Ti", "3a", 0, 0, 0.4977], ["Ti", "3a", 0, 0, 0.7906], ["P", "9b", 0.0003, 0.2932, 0.8961], ["P", "9b", 0.0028, 0.7085, 0.3935], ["O", "9b", -0.0006, 0.1879, 0.8355], ["O", "9b", 0.0035, 0.8117, 0.3331], ["O", "9b", 0.0224, 0.8256, 0.4518], ["O", "9b", 0.0048, 0.1771, 0.5616], ["O", "9b", 0.0292, 0.8339, 0.069], ["O", "9b", 0.1362, 0.4587, 0.6231], ["O", "9b", 0.1736, 0.4804, 0.8888], ["O", "9b", 0.1709, 0.6868, 0.3884]], "relaxed_in": "r²SCAN+U (U = 2.4 eV on Ni, 1.7 eV on Mn and 1.4 eV on Ti)", "starting_structure": "a calculated one from the Materials Project"}, "values": {"magnetic_order": "ferromagnetic", "kind_of_order_is_decided_in_this_method": false, "net_moment_μB_per_formula_unit": 12.0, "magnetisation_T": 0.32, "site_moments_μB": {"Ni": 1.74, "Mn1": 4.29, "Mn2": 4.35, "O5": 0.04}, "list_of_orders": [{"order": "spins opposed in none of the Mn1–Ni pairs at 2.90 Å, all of the Mn2–Ni pairs at 4.98 Å and none of the Mn1–Mn2 pairs at 6.08 Å", "energy_meV_per_magnetic_atom": -0.8}, {"order": "spins opposed in none of the Mn1–Ni pairs at 2.90 Å, none of the Mn2–Ni pairs at 4.98 Å and all of the Mn1–Mn2 pairs at 6.08 Å", "energy_meV_per_magnetic_atom": -0.7}, {"order": "spins opposed in none of the Mn1–Ni pairs at 2.90 Å, 2/3 of the Mn2–Ni pairs at 4.98 Å and 2/3 of the Mn1–Mn2 pairs at 6.08 Å", "energy_meV_per_magnetic_atom": -0.5}, {"order": "parallel spins", "energy_meV_per_magnetic_atom": 0}, {"order": "Mn opposed to Ni (spins opposed in all of the Mn1–Ni pairs at 2.90 Å, all of the Mn2–Ni pairs at 4.98 Å and none of the Mn1–Mn2 pairs at 6.08 Å)", "energy_meV_per_magnetic_atom": 0.8}]}, "ground_state": {"method": "r²SCAN+U", "program": "dft", "energy_above_hull_meV_per_atom": 12}, "notes_on_the_results": {"notes": ["By their coarse meshes of k-points, the list's energies can be several meV off.", "The magnetic order is undecided, since the lowest states are too close to rank with confidence. One of them has opposed spins and no net moment, and the values are for another.", "No state is clearly lower than this one, of those found from 16 collinear starts. The list's distances and energies, per Ni or Mn atom, are from rougher runs with fewer k-points, on the structure relaxed from parallel spins. With the full k-points, and relaxed only where that promised a gain, the best other state lies 0.8 meV per Ni or Mn atom lower. That is so slight that parallel spins are shown by convention. In the rougher runs, an opposed order at +1.5 meV per Ni or Mn atom has a gap in r²SCAN+U that is 0.06 eV wider than parallel spins'. The list leaves out further states, from −0.5 up."]}}